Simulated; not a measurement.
{"formula": "MgCoCrS4", "space_group": "Imma", "property": "orbital make-up of the electronic states", "method": {"name": "r²SCAN, with Löwdin's projections of the states", "program": "our DFT code", "known_error": "In our tests on 61 crystals, our DFT code and VASP agreed within 0.05 eV on a centre and 1 point on a share nine times in ten, but another choice of orbitals often changes a share by 10 to 60% of itself, and typically moves a centre by 0.1 eV, or by 0.3 for an early metal's d and 0.7 for a metal's p."}, "notes": ["Our DFT code projects the states on free atoms' orbitals, made orthogonal by Löwdin's method, and our own script averages over energy, so counts and shares are approximate.", "A shell's centre is the mean energy of the middle 80% of its filled states, over all its element's atoms, and its marks are the means around their 10% and 90% points. Its count includes its share of the bonds, so a formally empty shell has one too.", "Energies are from the valence-band top, and states are counted down to −12 eV, or −17 for Cr 3d and S 3p. A shell may have gaps between its marks, so its centre is a mean and needn't be a level. Weight in a distant band can pull a mark far out, and the centre too.", "The shares of the highest filled and the lowest empty state are means over any states that are degenerate with them. Those within 0.3 eV can differ, since a flatter band nearby can outweigh that state.", "The rest of the states lies in shells that aren't named, such as most elements' outer s, or in no orbital, as between the atoms. Most metals' empty p shells aren't projected on, so their neighbours' counts and shares take in part of that weight.", "The remaining notes are on the crystal's structure and ground state.", "r²SCAN can choose the wrong magnetic order, or give one to a crystal that really has none."], "caution": "The crystal's structure or ground state is in some doubt; see the notes after the results.", "structure": {"cell": {"a": 7.029, "b": 7.069, "c": 9.991}, "sites": [["Mg", "4e", 0, 0.25, 0.6246], ["Co", "4c", 0.25, 0.25, 0.25], ["Cr", "4a", 0, 0, 0], ["S", "8h", 0, 0.0373, 0.2403], ["S", "8i", 0.2283, 0.25, 0.0202]], "relaxed_in": "r²SCAN", "starting_structure": "a calculated one from the Materials Project"}, "values": {"filled_shells": {"Co 3d": {"electrons_per_atom": 7.6, "centre_eV": -1.37, "lower_mark_eV": -3.6, "upper_mark_eV": -0.3}, "Cr 3d": {"electrons_per_atom": 4.7, "centre_eV": -1.87, "lower_mark_eV": -5.3, "upper_mark_eV": -0.6}, "S 3p": {"electrons_per_atom": 4.8, "centre_eV": -2.92, "lower_mark_eV": -5.0, "upper_mark_eV": -0.7}}, "shares_within_0.3_eV_of_the_valence_band_top_percent": {"S 3p": 55, "Co 3d": 34, "Cr 3d": 9, "the rest": 2}, "shares_within_0.3_eV_of_the_conduction_band_bottom_percent": {"Co 3d": 56, "S 3p": 27, "Cr 3d": 3, "the rest": 14}, "shares_of_the_highest_filled_state_percent": {"S 3p": 64, "Co 3d": 28, "Cr 3d": 6, "the rest": 2}, "shares_of_the_lowest_empty_state_percent": {"Co 3d": 59, "S 3p": 22, "Cr 3d": 3, "the rest": 16}}, "ground_state": {"method": "r²SCAN", "program": "our DFT code", "energy_above_hull_meV_per_atom": 62, "magnetic_order": "antiferromagnetic"}, "notes_on_the_results": {"notes": ["The remaining notes are on the crystal's structure and ground state.", "Without a U, the gap in r²SCAN of a compound with moments on an open d shell can be several times too narrow."]}, "run_times": {"this_property": ["Our DFT code, r²SCAN single point with density of states (28 atoms, 48 k-points, 384-point k-mesh for the density of states, spin-polarised): 2.4 min on 16 vCPUs (AMD EPYC)."]}}